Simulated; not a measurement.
{"property": "capture of carriers at a defect's level", "host": "monoclinic HfO₂", "formula": "HfO2", "space_group": "P2_1/c", "defect": "C on a site of O next to W on a site of Hf", "symbol": "C_O–W_Hf", "level": "(+2/+1)", "lies_on": "site 2 of O's 2 kinds (3 Hf at a mean 2.08 Å in the crystal)", "method": "Every value is calculated by DFT, and not measured, in our plane-wave PAW DFT code. Each is under its method's name: the screened hybrid HSE06; DD-r²SCAN, which is r²SCAN with a share of 1/ε∞ = 0.22 of unscreened exact exchange; the middle-range hybrid HISS; or plain r²SCAN, whose gap is too narrow. The cell has 144 sites, on r²SCAN's lattice, with one mean-value k-point and smooth cutoffs centred on 510 eV (HSE06 and HISS) and 540 eV (DD-r²SCAN and r²SCAN). Each charge's start came from a search of many sites, shapes and spins in r²SCAN and HSE06, on an earlier build. HSE06 relaxed those starts. To find two states that a downhill path joins, one charge's structure is then given the other charge and relaxed. Each method relaxed both states at those spins, and followed each along the line through the minima, with closed shells kept unpolarised. Lower electronic states were searched for at both minima's structures, and not at the other points. The points take a looser SCF tolerance than the default, which moved a test's energy by under 0.2 meV. Where the carrier leaves its orbital on the defect, the difference of the two curves is extended as a straight line. Levels have Kumagai and Oba's correction (Phys. Rev. B 89, 195205), and count from that method's own band edges. The ions beyond the cell are added, as a second vibration that a point charge displaces, to the relaxation energies, Huang–Rhys factors, light, barriers and cross-sections. Cross-sections follow Alkauskas, Yan and Van de Walle (Phys. Rev. B 90, 075202), on each method's anharmonic curves. All take HSE06's electron–phonon coupling with the bands within 26 meV of the edge, uncorrected for the cell's charge, and a point charge's Sommerfeld factor at HSE06's harmonic mean mass. That analysis is by our own code. There is no spin–orbit coupling, dispersion term, vibrational entropy or narrowing of the gap by vibrations.", "lab_check": {"result": "This kind missed most of the marks that were set before it was compared with measurements. Only its levels passed. The figures are HSE06's, mostly for Si, Ge and GaN, and no gate oxide or silicon nitride was checked.", "levels": "Passed in HSE06 and DD-r²SCAN, and missed in the other two. 55 of 57 were found, and missed by 0.13 eV on average (10% of the gap), and by up to 0.67. DD-r²SCAN's missed by 0.13, HISS's by 0.18 and r²SCAN's by 0.28. Differences within a host missed by 0.14 eV, which is 90% of their mean size, though those over 0.2 eV had the right sign in 93% of pairs. The only three in oxides (Ga₂O₃ and ZnO) were all about 0.4 eV too shallow (34 to 71% of their depth). HSE06's gaps of GaN and AlN are 8% too narrow, and the other hybrids' 5 to 16% too wide. Oxides' gaps may be further off.", "relaxation_energies": "Missed. 20 were too large by 0.17 eV on average (53% of the measured mean), as an offset and not a factor, and the other hybrids' were larger still. In GaN about 0.07 eV of that comes from how the measured ones are defined. Changes within a host were good to 28%, and those over 0.1 eV had the right sign in 96% of pairs. Ten phonon energies were 37% too low, largely as they leave out the ions beyond the cell.", "light": "Missed. All 16 energies were too low, by 0.45 eV on average (17%; DD-r²SCAN's missed by 12% and HISS's by 11%) and by up to 1.3 in ZnO, though changes over 0.2 eV within a host all had the right sign. Ten widths in GaN were within 11% on average, but their order was unreliable.", "cross_sections": "Missed badly. 30 of 44 got a value. The 16 that release under three times their relaxation energy were off by a median factor of 10, and by up to 10⁵. The other 14 were off by a median factor of about 6,000, and by up to 10¹⁰ or more, nearly all too low, as were all 7 at attractive centres.", "barriers": "Missed. The cross-sections' own had a value for only 11, which missed by 0.02 eV on average, or as much as their size. Of the 16 classical barriers on the curves, 8 were under 0.1 eV, and the rest were 0.12 to 2.3 eV. So a high barrier or a small cross-section here doesn't show that the real capture is slow."}, "known_error": "A random sample, of 69 levels of 25 defects, was repeated in HSE06 in a cell about twice as large, at one k-point. In gaps over 2 eV the levels moved by 0.3% of the gap on average, the relaxation energies by 1.5% of their mean and the barriers by 5% of theirs. In narrower gaps those were 1.3%, 7% and 27%, the last mostly in a few cases. Cross-sections typically moved under twofold, but at worst by over 10⁵ (in Ge). By the later, fuller set of those repeats, about one in nine distances between the minima, and one in seven Huang–Rhys factors, moved by 10% or more. Searching 26 crossings in all coordinates changed their barriers by about 20% of their mean, and lowered 5 by over 0.1 eV. In a small cell, VASP's HSE06 repeated 172 sums of the two relaxation energies to 0.3% of their mean in the wider gaps, and to 0.5% in the narrower. In one more it ended in another electronic state, and was 55% higher. A barrier that rests on an extended curve is rough. Searching 61 defects again, with three times the random moves, found a lower state at 7 of their 183 stable charges (4%).", "definitions": "Q is the mass-weighted distance along the straight line from the higher charge's minimum (x = 0) to the lower's (x = 1). A charge's relaxation energy is its energy at the other's structure above its own minimum. Its phonon energy is from the cell's curvature along Q about that minimum, and its Huang–Rhys factor counts the phonons in its relaxation. A barrier on the curves is the least classical energy at which the two states meet, with the carrier at its band's edge. Tunnelling or a crossing off the line can make a real activation energy far lower, and a repulsive centre's field adds to it. Marcus's is (released − λ)²/4λ, for the mean relaxation energy λ, where the two are within twofold. A capture is inverted if it releases more than the final charge's relaxation energy. Light's energies are vertical ones, between the level and that band's edge. They're given where they lie in the gap and both charges keep the carrier on the defect, and don't show that it glows. A width is at half height, for a Gaussian. It takes one vibration along the line for all those in the cell, and so is narrower than they would give wherever soft and stiff ones both take part. A cross-section is for direct capture by many phonons alone, into one final structure, and is the coefficient over √(3kT/m), with the density-of-states mass. It leaves out capture through excited or hydrogen-like states, other vibrations, Auger capture and light, so a real one can be far larger. The carrier is taken to be in its band, though many oxides trap holes by themselves. A host's atom between the sites, with an empty site beside it, has sometimes just swung aside by about 1 Å, with its bonds whole. A small v is a vacancy.", "notes_with_values_in_HSE06_unless_they_name_another_method": ["In this host HSE06 traps a hole with no defect, about 0.11 eV from its band's edge. So a defect binds one only by as much as its level is deeper than that.", "Some of these results are doubtful; see the notes after them."], "band_gap_eV": {"HSE06": 5.72, "DD-r²SCAN": 6.58, "HISS": 6.58, "r²SCAN": 4.59}, "level_above_valence_band_eV": {"HSE06": 3.41, "DD-r²SCAN": 3.73, "HISS": 3.87, "r²SCAN": 1.59}, "distance_between_the_minima_u½Å": {"HSE06": 2.5, "DD-r²SCAN": 2.42, "HISS": 2.38, "r²SCAN": 5.71}, "longest_move_of_an_atom_Å": {"HSE06": 0.17, "DD-r²SCAN": 0.16, "HISS": 0.17, "r²SCAN": 0.73}, "part_of_each_relaxation_energy_from_ions_beyond_the_cell_eV": 0.28, "states": [{"charge": 2, "net_spin_μB": 0, "structure_in_HSE06": "One C lies 0.79 Å from a 3-fold site of O, with 1 O at 1.45 Å, 1 W at 1.87 Å and 1 Hf at 2.35 Å. One W lies on a 7-fold site of Hf, with 1 C at 1.87 Å and 6 O at 1.98 to 2.12 Å. Those two atoms are 1.87 Å apart.", "relaxation_energy_eV": {"HSE06": 1.06, "DD-r²SCAN": 1.08, "HISS": 1.1, "r²SCAN": 1.85}, "phonon_energy_meV": {"HSE06": 34, "DD-r²SCAN": 35, "HISS": 36, "r²SCAN": 64}, "Huang_Rhys_factor": {"HSE06": 27.0, "DD-r²SCAN": 26.0, "HISS": 26.0, "r²SCAN": 28.0}}, {"charge": 1, "net_spin_μB": 1, "structure_in_HSE06": "One C lies 0.64 Å from a 3-fold site of O, with 1 O at 1.55 Å, 1 W at 1.86 Å and 2 Hf at 2.26 to 2.75 Å. One W lies on a 7-fold site of Hf, with 1 C at 1.86 Å and 6 O at 2.05 to 2.28 Å. Those two atoms are 1.86 Å apart.", "relaxation_energy_eV": {"HSE06": 0.97, "DD-r²SCAN": 1.0, "HISS": 1.03, "r²SCAN": 1.99}, "phonon_energy_meV": {"HSE06": 31, "DD-r²SCAN": 32, "HISS": 33, "r²SCAN": 34}, "Huang_Rhys_factor": {"HSE06": 26.0, "DD-r²SCAN": 26.0, "HISS": 26.0, "r²SCAN": 54.0}}], "electron_capture": {"reaction": "C_O–W_Hf(+2) + e⁻ → C_O–W_Hf(+1)", "centre": "attractive", "energy_released_eV": {"HSE06": 2.31, "DD-r²SCAN": 2.85, "HISS": 2.71, "r²SCAN": 3.0}, "Marcus's_barrier_eV": {"HSE06": 0.41, "DD-r²SCAN": 0.78, "HISS": 0.63, "r²SCAN": 0.15}, "emitted_light_eV": {"HSE06": 1.34, "DD-r²SCAN": 1.85, "HISS": 1.68, "r²SCAN": 1.01}, "its_width_at_0_K_eV": {"HSE06": 0.48, "DD-r²SCAN": 0.5, "HISS": 0.51, "r²SCAN": 0.4}, "absorbed_light_that_frees_the_carrier_eV": {"HSE06": 3.38, "DD-r²SCAN": 3.93, "HISS": 3.8}, "doubts_on_the_cross_section": "With the coupling at C_O–W_Hf(+2) instead, HSE06 gives 1.3e-19 cm². An attractive centre often captures much faster through its hydrogen-like states.", "direct_multiphonon_cross_section_at_300_K_cm²": {"HSE06": 3.2e-18, "DD-r²SCAN": 7.8e-22, "HISS": 3e-20}, "its_range_among_the_hybrids_in_decades": 3.6, "in_HSE06": {"coupling_eV_per_u½Å": 0.036, "coupling_taken_at": "C_O–W_Hf(+1)", "Sommerfeld_factor_at_300_K": 21.0, "coefficient_at_300_K_cm³_per_s": 3e-11, "cross_section_cm²": {"150 K": 1.3e-18, "450 K": 1.2e-17}, "its_activation_energy_near_300_K_eV": 0.07}}, "hole_capture": {"reaction": "C_O–W_Hf(+1) + h⁺ → C_O–W_Hf(+2)", "centre": "repulsive", "energy_released_eV": {"HSE06": 3.41, "DD-r²SCAN": 3.73, "HISS": 3.87, "r²SCAN": 1.59}, "barrier_on_the_curves_eV": {"r²SCAN": 0.06}, "Marcus's_barrier_eV": {"HSE06": 1.4, "DD-r²SCAN": 1.74, "HISS": 1.85, "r²SCAN": 0.01}, "emitted_light_eV": {"HSE06": 2.34, "DD-r²SCAN": 2.65, "HISS": 2.77}, "its_width_at_0_K_eV": {"HSE06": 0.52, "DD-r²SCAN": 0.53, "HISS": 0.53}, "absorbed_light_that_frees_the_carrier_eV": {"HSE06": 4.38, "DD-r²SCAN": 4.73, "HISS": 4.9, "r²SCAN": 3.58}, "doubts_on_the_cross_section": "In HSE06 the capture releases over three times its relaxation energy, where one vibration gives far too little, and other routes usually take over.", "direct_multiphonon_cross_section_at_300_K_cm²": {"HSE06": "under 1e-24", "DD-r²SCAN": "under 1e-24", "HISS": "under 1e-24"}, "in_HSE06": {"coupling_eV_per_u½Å": 0.0064, "coupling_taken_at": "C_O–W_Hf(+2)", "Sommerfeld_factor_at_300_K": 0.0014}}, "agreement_between_methods": {"the_level_lies": {"in the gap's upper half": "HSE06, DD-r²SCAN and HISS", "in the gap's lower half": "r²SCAN"}, "the_lower_barrier_on_the_curves_is": {"the electron's": "HSE06, DD-r²SCAN and HISS", "the hole's": "r²SCAN"}, "the_electron's_capture_is": {"inverted": "HSE06, DD-r²SCAN, HISS and r²SCAN"}, "the_hole's_capture_is": {"inverted": "HSE06, DD-r²SCAN and HISS", "not inverted": "r²SCAN"}, "range_of_λ_among_the_hybrids_as_percent_of_its_mean": 4}, "atoms_in_HSE06": {"orbital_that_takes_the_carrier": "By Löwdin's projections at x = 0.5 and one k-point, which can make like atoms differ, it has 65% on W1 (mostly d), and 1% on the half of the atoms that is furthest from the defect.", "bonds_and_near_distances_that_change_most_Å_from_+2_to_+1": ["O6–W1 2.084 → 2.281", "Hf2–C1 2.948 → 2.750", "O6–Hf4 2.377 → 2.228", "Hf3–C1 3.116 → 3.226", "Hf5–O5 2.351 → 2.250", "O1–C1 1.448 → 1.548"], "columns": "atom | place at x = 0, in Å from the defect's middle | move to x = 1, in Å | moments at x = 0 and 1, in μB | Bader charges likewise", "nearest_atoms": ["C1 | 0.59 0.72 0.05 | 0.07 0.04 -0.14 | 0.00 -0.04 | -0.42 -0.67", "W1 | -0.59 -0.72 -0.05 | 0.07 0.05 -0.03 | 0.00 0.78 | 2.63 2.36", "O1 | 0.50 0.32 1.44 | 0.03 0.07 -0.03 | 0.00 0.04 | -1.21 -1.17", "O2 | -1.11 -2.08 -1.40 | 0.00 -0.03 -0.02 | 0.00 0.03 | -1.34 -1.37", "O3 | 1.08 -1.83 0.34 | 0.01 -0.02 0.01 | 0.00 0.01 | -1.31 -1.32", "O4 | -2.00 0.39 0.97 | 0.01 0.02 0.00 | 0.00 0.02 | -1.35 -1.37", "O5 | -1.45 0.34 -1.62 | -0.15 0.04 -0.02 | 0.00 0.04 | -1.36 -1.38", "O6 | -1.46 -2.11 1.23 | -0.11 -0.11 -0.02 | 0.00 0.03 | -1.35 -1.38", "Hf1 | 2.52 1.99 -0.38 | 0.01 0.01 0.00 | 0.00 0.01 | 2.71 2.69", "O7 | 3.13 0.47 0.96 | 0.03 0.01 0.00 | 0.00 0.00 | -1.39 -1.39", "Hf2 | -0.06 1.59 -2.69 | -0.01 -0.04 0.07 | 0.00 0.02 | 2.76 2.75", "Hf3 | -0.93 1.59 2.63 | 0.01 -0.02 -0.03 | 0.00 0.01 | 2.79 2.78", "Hf4 | -2.71 -3.26 -0.44 | 0.02 0.02 0.01 | 0.00 0.01 | 2.77 2.78"]}, "curves_in_HSE06": {"columns": "x | Q in u½Å | the cell's energy in eV above its own minimum, of C_O–W_Hf(+2) | of C_O–W_Hf(+1). Brackets mark a point that the curve leaves out, as one charge's electrons are changing their state there or before it, and a dash one that wasn't obtained.", "points": ["-1.62 | -4.06 | 2.617 | –", "-1.22 | -3.05 | 1.416 | (3.367)", "-0.82 | -2.05 | 0.616 | 2.268", "-0.41 | -1.04 | 0.151 | 1.369", "0.00 | 0.00 | 0.000 | 0.688", "0.25 | 0.62 | 0.052 | 0.389", "0.50 | 1.25 | 0.202 | 0.174", "0.75 | 1.87 | 0.446 | 0.044", "1.00 | 2.50 | 0.777 | 0.000", "1.45 | 3.62 | 1.581 | 0.143", "1.92 | 4.79 | 2.696 | 0.604", "2.39 | 5.98 | 4.096 | 1.405", "2.89 | 7.21 | 5.839 | 2.606"]}, "host_crystal": {"primitive_cell_Å": ["5.1136 0.0000 -0.0068", "0.0000 5.1816 0.0000", "-0.8647 0.0000 5.2237"], "supercell_matrix": [[-1, 2, -1], [1, 2, 1], [2, -1, -1]], "nearest_image_Å": 12.4, "means_over_directions_in_r²SCAN": {"optical_permittivity": 4.55, "static_permittivity": 17.6, "mean_longitudinal_optical_phonon_meV": 83}, "masses_of_one_band_and_valley_in_HSE06": {"electron": {"density_of_states": 1.6, "harmonic_mean": 1.3}, "hole": {"density_of_states": 3.1, "harmonic_mean": 2.7}}}, "notes_on_the_results": {"notes_with_values_in_HSE06_unless_they_name_another_method": ["At the other charge's structure C_O–W_Hf(+2) has a lower electronic state than the one whose values are given: by 0.32 eV in r²SCAN (net spin 2 μB).", "This C_O–W_Hf(+1) lies 0.86 eV above the lowest that was found at that charge, which lies on site 1 of O's 2 kinds (4 Hf at a mean 2.20 Å in the crystal). The level between the two charges' lowest states, which needs a change of site, is at 2.55 eV from the valence band's edge.", "C_O–W_Hf(+1) is never the lowest charge (a negative U), by at least 0.30 eV: +2 and 0 are equal at 2.25 eV from the valence band's edge, though their lowest states and its own aren't all on one kind of site.", "In r²SCAN an atom ended over 0.25 Å from its start, so the values are for another structure than HSE06's.", "In r²SCAN an atom moves by over 0.6 Å, so one straight vibration describes the change only roughly."]}, "run_times": ["HSE06 relaxation and search for lower electronic states in our DFT code, 4 runs (144 atoms): 32 to 46 s each on one H100.", "HSE06 in our DFT code: both charges' relaxations, the points of both curves, and the searches for lower electronic states (144 atoms): 262 s on one H100.", "HSE06 relaxation of the perfect supercell, and band edges in the primitive cell, in our DFT code (144 atoms): 19 s on one H200.", "HSE06 electron–phonon couplings with the band edges in our DFT code (144 atoms): 172 s on one H100.", "DD-r²SCAN in our DFT code: both charges' relaxations, the points of both curves, and the searches for lower electronic states (144 atoms): 389 s on one H100.", "DD-r²SCAN relaxation of the perfect supercell, and band edges in the primitive cell, in our DFT code (144 atoms): 17 s on one H200.", "HISS in our DFT code: both charges' relaxations, the points of both curves, and the searches for lower electronic states (144 atoms): 395 s on one H100.", "HISS relaxation of the perfect supercell, and band edges in the primitive cell, in our DFT code (144 atoms): 49 s on one H200.", "r²SCAN in our DFT code: both charges' relaxations, the points of both curves, and the searches for lower electronic states (144 atoms): 2,113 s on 32 vCPUs (AMD EPYC 9755).", "r²SCAN relaxation of the perfect supercell, and band edges in the primitive cell, in our DFT code (144 atoms): 20 s on 32 vCPUs (AMD EPYC)."]}